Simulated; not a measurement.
{"formula": "Pm(SeO3)Cl", "space_group": "Pnma", "property": "band gap", "method": {"name": "HSE06, without phonons or spin–orbit coupling", "program": "our DFT code"}, "notes": ["HSE06's band edges were sought on its k-mesh, at points where the ground state's bands lie at or near their edges, and where its own levels pointed to a narrower gap. So a place that symmetry doesn't fix is usually taken from those bands, and is only rough.", "Real 4f levels can lie within the gap, and absorb light below it.", "Coordinates of k are in the reciprocal axes of the conventional cell.", "The remaining notes are on the crystal's structure and ground state.", "Pm is calculated as trivalent, with its 4f electrons held in the core, so their moment and levels are left out. Its PAW file is pslibrary's, regenerated with an added f projector that was set by agreement with VASP."], "values": {"band_gap_eV": 6.02, "gap_type": "indirect", "valence_top_at": "zone-boundary point k = (0.5, 0, 0)", "conduction_bottom_at": "near k = (0.5, 0.41, 0.5)", "least_direct_gap_eV": 6.1, "least_direct_gap_at": "near k = (0.29, 0.32, 0.32)"}, "structure": {"cell": {"a": 7.409, "b": 7.152, "c": 9.03}, "sites": [["Pm", "4c", 0.1103, 0.25, 0.038], ["Se", "4c", 0.2134, 0.25, 0.6302], ["Cl", "4c", 0.4461, 0.25, 0.1818], ["O", "4c", 0.2521, 0.25, 0.8128], ["O", "8d", 0.1436, 0.5761, 0.0687]], "relaxed_in": "r²SCAN", "starting_structure": "a guess, made by putting other elements into another crystal's structure, and relaxing or resizing it with learned potentials"}, "ground_state": {"method": "r²SCAN", "program": "our DFT code", "energy_above_hull_meV_per_atom": 0, "band_gap_eV": 5.02, "magnetic_order_without_4f_moments": "none"}, "notes_on_the_results": {"on_the_method": {"known_error": "In our tests on 19 crystals other than halides to which it gave over 6 eV, HSE06 missed the measured gap, mostly an edge of absorption, by 0.65 eV on average, and was usually too narrow."}}, "run_times": {"this_property": ["Our DFT code, HSE06 single point with band energies (24 atoms, 18 k-points, bands at 9 k-points): 6.4 min on 16 vCPUs (Intel Xeon)."]}}